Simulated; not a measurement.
{"material": "monolayer MoTe₂ on Td-MoTe₂", "family": "contacts to monolayer semiconductors", "design": {"channel": "MoTe2", "contact": "Td-MoTe2", "face": null}, "system": "monolayer MoTe₂ on Td-MoTe₂", "channel": "MoTe₂", "contact": "Td-MoTe₂", "contact_structure": "Td, of 1T′ sheets", "contact_face": "(001)", "method": "One unstrained sheet on a slab of the contact, relaxed in r²SCAN+rVV10 by our DFT code, with 0.1 eV of Gaussian smearing, from a structure that the learned potential PET-MAD had chosen and relaxed. The free sheet's HSE06 band edges, with spin–orbit shifts from r²SCAN in VASP, are placed by the electrostatic potential at the sheet's innermost atoms. The values are the cells' weighted mean.", "check_against_measurements": {"summary": "Against published spectra of 18 monolayers on clean conductors (such as those of Bruix et al.), hole barriers were 0.20 eV off (root mean square, and 0.64 at worst), and the change from one channel to another 0.13 eV off, while three monolayer transistors' electron barriers (Xing et al. and Liu et al.) were 0.16 to 0.63 eV under the calculated ones. The change from one contact to another is much less sure: in those spectra it was 0.23 eV off, no better than predicting no change (0.20), and in devices, mostly of thicker flakes that were calculated as one sheet, it was 0.34 eV off against 0.42, a gain that rests on one laboratory's series, with only 5 of 14 large calculated changes measured at half their size or more. One more measured contact gave no result, as its relaxation didn't settle. A later comparison, with one spectrum each of MoSSe, WSSe, PtTe₂, phosphorene, arsenene and PbI₂ (such as that of Sakano et al.), was worse: their hole barriers were 0.38 eV off (0.73 for phosphorene), and a change of channel 0.41 eV, against 0.73 for predicting none. Beyond those, only the dichalcogenides of Mo and W, PtSe₂, InSe and GaSe were compared. The other properties, the metallic compounds and most of the other contacts weren't.", "properties": {"electron barrier": {"bar": "missed, with an error of 0.23 eV in a change of contact in spectra, against 0.20 for predicting no change, though it met the bar in devices and, over all the spectra, for a change of channel", "least_change_taken_as_resolved": "0.45 eV"}, "hole barrier": {"bar": "missed, with an error of 0.23 eV in a change of contact in spectra, against 0.20 for predicting no change, though it met the bar in devices and, over all the spectra, for a change of channel", "least_change_taken_as_resolved": "0.45 eV"}}, "failed": {"a barrier's change between two contacts, against spectra": "an error in a change of 0.23 eV, against a bar of 0.40 and 0.20 for predicting no change, though it beat that against devices"}}, "limits": "This is an ideal, clean and static contact to an undoped sheet, unlike a metal that is evaporated straight onto one. The free sheet's edges are moved rigidly, which leaves out the contact's screening of the gap and the mixing of their states. Barriers read from transistors can be far lower. Only pure Fe, Co and Ni have spin, and no charge density wave is looked for. The sheet can shift one thin slab's work function by up to about 0.3 eV.", "definitions": "The electron barrier is the sheet's conduction edge less the Fermi level, and the hole barrier the Fermi level less its valence edge. The spacing is between the two facing planes of atoms. The work of separation parts the two without letting either relax.", "free_sheet": {"structure": "2H", "lattice_A": [3.539, 3.539], "ionisation_energy_eV": 5.079, "electron_affinity_eV": 3.703}, "values": {"electron_barrier_eV": 1.075, "hole_barrier_eV": 0.3, "work_function_of_slab_underside_eV": 4.809, "vacuum_level_change_on_adding_sheet_eV": -0.024, "rigid_work_of_separation_J_per_m2": 0.336, "spacing_between_outer_planes_A": 3.377}, "cells": [{"contact_thickness": "2 layers", "contact_strains": [0.0133, -0.0305], "area_A2": 21.69, "weight": 1, "values": {"electron_barrier_eV": 1.075, "hole_barrier_eV": 0.3, "work_function_of_slab_underside_eV": 4.809, "vacuum_level_change_on_adding_sheet_eV": -0.024, "rigid_work_of_separation_J_per_m2": 0.336, "spacing_between_outer_planes_A": 3.377}, "largest_force_eV_per_A": 0.023, "structure_from_learned_potential": {"cell_A": [[3.539, 0.0, 0.0], [-0.0, 6.129, 0.0], [0.0, 0.0, 32.549]], "symbols": ["Mo", "Te", "Te", "Mo", "Te", "Te", "Te", "Te", "Mo", "Mo", "Te", "Te", "Te", "Te", "Mo", "Mo", "Te", "Te"], "positions_A": [[-0.011, 0.311, 23.755], [-0.009, 2.351, 25.549], [-0.009, 2.356, 21.95], [1.759, 3.374, 23.756], [1.76, 5.416, 25.547], [1.76, 5.414, 21.956], [-0.012, 0.302, 18.493], [1.752, 3.39, 17.957], [1.756, 5.817, 16.531], [-0.012, 1.913, 16.334], [-0.013, 4.331, 14.929], [1.756, 1.295, 14.365], [1.769, 4.352, 11.15], [0.0, 1.258, 10.571], [0.0, 4.979, 9.177], [1.769, 2.774, 8.969], [1.769, 0.368, 7.554], [0.0, 3.392, 7.0]]}, "structure_after_dft": {"cell_A": [[3.539, 0.0, 0.0], [-0.0, 6.129, 0.0], [0.0, 0.0, 32.549]], "symbols": ["Mo", "Te", "Te", "Mo", "Te", "Te", "Te", "Te", "Mo", "Mo", "Te", "Te", "Te", "Te", "Mo", "Mo", "Te", "Te"], "positions_A": [[-0.01, 0.317, 23.589], [-0.01, 2.354, 25.39], [-0.01, 2.364, 21.792], [1.759, 3.374, 23.597], [1.759, 5.423, 25.384], [1.759, 5.414, 21.801], [-0.002, 0.278, 18.419], [1.767, 3.389, 17.863], [1.767, 5.813, 16.469], [-0.002, 1.894, 16.263], [-0.002, 4.321, 14.902], [1.767, 1.296, 14.305], [1.769, 4.352, 11.359], [0.0, 1.258, 10.754], [0.0, 4.979, 9.405], [1.769, 2.774, 9.184], [1.769, 0.368, 7.808], [0.0, 3.392, 7.233]]}}], "run_times": ["starting structure from the learned potential PET-MAD (18 atoms): 28 s on 16 vCPUs (Intel Xeon).", "r²SCAN+rVV10 relaxation in our DFT code (18 atoms): 98 s on 16 vCPUs (Intel Xeon).", "r²SCAN+rVV10 single point in our DFT code (18 atoms): 35 s on 16 vCPUs (AMD EPYC).", "r²SCAN+rVV10 single points on the whole and its two parts in our DFT code (18 atoms): 25 s on 16 vCPUs (AMD EPYC)."]}